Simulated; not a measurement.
{"formula": "C38H30CuN4O4", "space_group": "P-1", "property": "refractive index and optical absorption", "method": {"name": "r²SCAN+rVV10 by independent particles, moved to HSE06's gap, without excitons, local fields, phonons or spin–orbit coupling", "program": "dft", "known_error": "We have no test on magnets, and in our tests on 54 other crystals with direct gaps over 1.2 eV, it missed the refractive index measured below the gap by 3% on average."}, "notes": ["In a magnet one shift for all transitions is crude, and those within an ion's own shell, which colour many such crystals, are missing. Local fields, which are strong in a molecule or a molecular ion, would lower the index most along its bonds, and can halve the birefringence, though they hardly changed a carbonate's.", "The onsets share the error of HSE06's gap. In our tests on nine magnetic oxides of copper, HSE06's gap was always wider than the measured one, by 1.4 eV on average.", "Coordinates of k are in the reciprocal axes of the conventional cell.", "The remaining notes are on the crystal's structure and ground state.", "r²SCAN binds monovalent Cu in oxides too weakly against divalent Cu and the metal, by about 0.1 eV for each Cu atom in our test against measurement. So it makes Cu₂O unstable against CuO and Cu, though the real one is stable.", "Without a U, the gap in r²SCAN+rVV10 of a compound with moments on an open d shell can be several times too narrow.", "r²SCAN+rVV10 can choose the wrong magnetic order, or give one to a crystal that really has none."], "caution": "The crystal's structure or ground state is in some doubt; see the notes after the results.", "values": {"refractive_index_at_long_wavelengths": 1.91, "electronic_permittivity": 3.66, "refractive_index_at_589_nm": 2.01, "refractive_index_at_589_nm_by_polarisation": {"at 56° from b": 1.7, "at 14° from a": 2.02, "at 37° from b": 2.27}, "birefringence_at_long_wavelengths": 0.464, "birefringence_at_589_nm": 0.571, "abbe_number": 11, "onset_of_direct_absorption_at_1_per_μm_eV": 3.06, "onset_above_band_gap_eV": 0.27, "onset_of_direct_absorption_at_10_per_μm_eV": 3.34, "direct_absorption_at_589_nm_per_μm": 0, "efficiency_of_an_ideal_solar_cell_0.5_μm_thick_by_direct_absorption_percent": 3.5}, "structure": {"cell": {"a": 8.482, "b": 8.332, "c": 10.904, "alpha": 94.91, "beta": 68.8, "gamma": 83.28}, "sites": [["N", "2i", 0.1325, 0.0924, 0.0969], ["N", "2i", 0.3209, 0.7529, 0.8654], ["H", "2i", -0.0177, 0.6177, 0.6196], ["H", "2i", -0.0179, 0.3997, 0.1481], ["H", "2i", 0.1061, 0.6304, 0.0428], ["H", "2i", 0.1987, 0.3715, 0.5061], ["H", "2i", 0.2505, 0.0843, 0.2293], ["H", "2i", 0.2749, 0.2762, 0.6895], ["H", "2i", 0.2371, 0.6896, 0.6604], ["H", "2i", 0.3105, 0.4673, 0.2082], ["H", "2i", 0.3544, 0.963, 0.3335], ["H", "2i", 0.3054, 0.9555, 0.8038], ["H", "2i", 0.3599, 0.3098, 0.2943], ["H", "2i", 0.3896, 0.5123, 0.3335], ["H", "2i", 0.4197, 0.8625, 0.5148], ["H", "2i", 0.4171, 0.6876, 0.1671], ["H", "2i", 0.4594, 0.0847, 0.9391], ["Cu", "1a", 0, 0, 0], ["C", "2i", 0.023, 0.7489, 0.4524], ["C", "2i", 0.0667, 0.14, 0.7557], ["C", "2i", 0.0649, 0.6926, 0.5568], ["C", "2i", 0.0779, 0.9084, 0.2641], ["C", "2i", 0.1223, 0.2941, 0.5703], ["C", "2i", 0.1144, 0.3821, 0.0794], ["C", "2i", 0.126, 0.8501, 0.3688], ["C", "2i", 0.165, 0.2426, 0.6707], ["C", "2i", 0.1606, 0.0309, 0.1941], ["C", "2i", 0.1836, 0.511, 0.0194], ["C", "2i", 0.2062, 0.7317, 0.5792], ["C", "2i", 0.2123, 0.227, 0.0486], ["C", "2i", 0.2701, 0.8881, 0.3946], ["C", "2i", 0.3088, 0.8304, 0.497], ["C", "2i", 0.3512, 0.4877, 0.9247], ["C", "2i", 0.383, 0.2049, 0.9628], ["C", "2i", 0.399, 0.4191, 0.2528], ["C", "2i", 0.4215, 0.6169, 0.8472], ["C", "2i", 0.4509, 0.3338, 0.9014], ["O", "2i", 0.1202, 0.094, 0.847], ["O", "2i", 0.3997, 0.8645, 0.7846]], "relaxed_in": "r²SCAN+rVV10", "starting_structure": "a measured one from the Crystallography Open Database"}, "ground_state": {"method": "r²SCAN+rVV10", "program": "dft", "energy_above_hull_meV_per_atom": 234, "magnetic_order": "ferromagnetic", "kind_of_order_is_decided_in_this_method": false}, "notes_on_the_results": {"notes": ["Every transition is moved up by 1.11 eV, which makes the least direct gap 2.87 eV, as in HSE06. The band gap in HSE06 is 2.79 eV, and without a phonon or the flip of a spin nothing is absorbed between the two.", "The transition across r²SCAN+rVV10's least direct gap, at the zone-boundary point k = (0, 0.5, −0.5), is forbidden or nearly so: its Kane energy 2|p|²/m is under 0.01 eV. The first transition at that point whose mean Kane energy is 1 eV or more lies 0.68 eV higher.", "Some polarisation reaches 1 per μm at 3.03 eV, and at 3.39 eV all of them do, a spread of 0.36 eV. The first polarisation lies at 43° from c and the last at 44° from a, 79° apart.", "Up to 10 eV, the mean ε₂, smoothed by 0.1 eV, has peaks of 4.1 at 4.7 eV, 4.7 at 5.4 eV and 3.3 at 6.0 eV.", "Sunlight (AM1.5G) offers 3.2 mA/cm² above the band gap of 2.79 eV, of which a film 500 nm thick on a mirror, with no reflection at its front, absorbs 1.5 by direct transitions. With only the radiative loss of a perfect absorber with that gap, a film's efficiency would be 3.5%.", "The remaining notes are on the crystal's structure and ground state.", "Its volume ends 5% smaller than in the measured structure from which it began. The calculation leaves out thermal and zero-point expansion.", "The magnetic order is undecided, since the lowest states are too close to rank with confidence. The spins lie 8.3 Å or more apart and hardly couple, so they would be paramagnetic at all but the lowest temperatures."]}, "run_times": {"this_property": ["HSE06 single point with band energies (77 atoms, 12 k-points, bands at 7 k-points, spin-polarised): 90 s on 32 vCPUs (Intel Xeon).", "r²SCAN+rVV10 single point with independent-particle optics (77 atoms, 72 k-points, 300 bands, k·p interpolation between the k-points, spin-polarised): 5.1 min on 16 vCPUs (Intel Xeon).", "r²SCAN+rVV10 single point with independent-particle optics (77 atoms, 72 k-points, 1 k-point for the optics, 98 empty bands, spin-polarised): 4.9 min on 16 vCPUs (Intel Xeon).", "Together these used 3.5 vCPU-hours."]}}